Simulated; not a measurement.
{"formula": "SbI3", "space_group": "R-3", "property": "the gap in a hybrid that is tuned to an exact condition in this crystal", "method": {"name": "an optimally tuned hybrid, starting from the crystal as relaxed in r²SCAN+rVV10", "program": "Our DFT code; Quantum ESPRESSO 7.5 and the patched development version 8.0dev_s227 for the tuning; Wannier90 4.0.3", "run_in": "an optimally tuned hybrid with spin–orbit coupling", "in_general": "It is a PBE-based variant of Wing et al.'s hybrid (arXiv:2012.03278). Exact exchange has a share 1/ε∞ at long range. At short range it is tuned until removing an electron from a valence Wannier function costs its level's depth. Elements beyond Ni bring spin–orbit coupling. On 16 simple solids' measured cells, ours missed measured gaps by 0.13 eV on average, 0.4 at worst, allowing for omitted zero-point motion. Quantum ESPRESSO gives the energies, Wannier90 the function, pydefect the images' term and our DFT code the bands. Our own scripts find the share and the function's level and spread, and take spin–orbit coupling and off-mesh edges from a simpler hybrid.", "caveats": ["With r²SCAN's permittivity in place of a hybrid's, this version's gaps lay 0.1 eV under the published method's on average in 16 solids, and 0.3 eV under at most."]}, "notes": ["The crystal as relaxed in r²SCAN+rVV10 was calculated, with no atom moved, in a hybrid based on PBE whose share of exact exchange changes smoothly with the distance between electrons, from one value to another, and is half-way at 1.3 Å. That distance, set by a range parameter of 0.2 per bohr, is held fixed. Quantum ESPRESSO and Wannier90 tuned the share, and our DFT code gave the bands.", "The share at short range was tuned on a Wannier function of the topmost isolated valence bands (9 per formula unit), the one whose mean level was highest in a first trial. Its centre is at I, and its spread is 2.31 Å²."], "values": {"band_gap_by_the_optimally_tuned_hybrid_in_eV": 2.53, "excess_of_the_least_direct_gap_over_the_band_gap_by_the_optimally_tuned_hybrid_in_eV": 0.11, "tuned_share_of_exact_exchange_at_short_range_in_%": 33.9, "spread_of_the_Wannier_function_that_it's_tuned_on_in_Å²": 2.31}, "structure": {"cell": {"a": 7.423, "c": 20.701}, "sites": [["Sb", "6c", 0, 0, 0.1683], ["I", "18f", 0.0057, 0.3366, 0.919]], "relaxed_in": "r²SCAN+rVV10", "starting_structure": "a measured one from the Crystallography Open Database"}, "notes_on_the_results": {"notes": ["At long range the share is 14.7%, the inverse of the electronic permittivity, which by perturbation theory in r²SCAN is 6.78, the mean of the principal values 5.57, 7.39 and 7.39.", "In exact theory, taking an electron out of the highest filled level costs just that level's depth. A solid's bands are too spread out to show whether a hybrid obeys this, so it is asked of the function. In a cell of 32 atoms, with 0.28 eV added for the hole's periodic images, taking the electron out cost 0.15 eV more than the depth at a share of 26%, and 0.02 eV more than the depth at a share of 33%. A straight line through those gives the tuned share, 33.9%. An error of a tenth in the images' term would move that by 1.5 points.", "Band gap in the tuned hybrid, with spin–orbit coupling: 2.53 eV, indirect, from the zone-boundary point k = (0, 0, 1.5) to a point near k = (0, 0, 0.47). The least direct gap is 2.65 eV, at a point near k = (0, 0, 1). Without the coupling the band gap is 3.00 eV. Here k is in the reciprocal axes of the conventional cell."]}, "run_times": {"this_calculation": ["Our DFT code, r²SCAN DFPT permittivity and Born charges with their ground state (8 atoms, 4×4×4 k-mesh, 6×6×6 k-mesh for the field's response in a reduced basis): 4.5 min on 16 vCPUs (AMD EPYC).", "pydefect, image-charge correction: 3 s on 4 vCPUs (AMD EPYC).", "Our DFT code, PBE-based global hybrid single point with band energies (8 atoms, 3×3×3 k-mesh, bands at 8 k-points): 69 s on 16 vCPUs (Intel Xeon).", "Our DFT code, range-separated hybrid single point (8 atoms, 3×3×3 k-mesh): 23 s on 16 vCPUs (AMD EPYC).", "Our DFT code, r²SCAN+SOC single point with band energies (8 atoms, 25 k-points, with a search for the band edges over many further k-points): 5.7 min on 16 vCPUs (Intel Xeon).", "Our DFT code, PBE-based global hybrid+SOC single point with band energies (8 atoms, 3×3×3 k-mesh, bands at 5 k-points): 4.1 min on 32 vCPUs (AMD EPYC)."]}}